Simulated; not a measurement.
{"formula": "Pb(OH)I", "space_group": "Pnma", "property": "point defect", "of": {"defect": "O vacancy"}, "method": {"name": "DD-RSH-CAM supercell at one k-point, with the atoms held where r²SCAN left them after a search in PBEsol, and corrected for its size", "program": "VASP 6.6.1, with our DFT code for the band gap and the permittivities, and pydefect 0.10.1 for the correction", "known_error": "Seven anion vacancies' levels were 0.2 eV from measured ones on average."}, "notes": ["Charges from +4 to −2 were calculated, in a supercell of 64 atoms whose images lie 11.6 Å apart. There, at one mean-value k-point, away from Γ, VASP relaxed 14 defect structures with PBEsol, and then, with r²SCAN, the best at each charge that the defect held. A relaxation stops, often at its first step in the second functional, once it is predicted to gain under 4 meV more in the first or 8 meV in the second, and that gain is counted. One that runs out of steps may have up to 50 meV left. The size correction (after Kumagai and Oba) uses a static permittivity of 16 to 40 by axis.", "In our tests on nine oxides of Zn, Cd or main-group metals, DD-RSH-CAM's gap was always wider than the measured one, by 0.7 eV on average. So this gap may be too wide, and levels may lie nearer one edge or both than is given.", "The remaining notes are on the crystal's structure and ground state.", "The gap in r²SCAN is typically 20 to 30% too narrow, by our tests.", "With spin–orbit coupling a gap in r²SCAN is usually too narrow, so it needn't be nearer the real one than the gap without."], "caution": "Some of these results are doubtful; see the notes after them.", "values": {"host_band_gap_eV": 4.23, "stable_charges": [2, 0, -2], "transition_levels": [{"charges": "+2/0", "above_valence_band_eV": 1.62, "below_conduction_band_eV": 2.61}, {"charges": "0/-2", "above_valence_band_eV": 3.72, "below_conduction_band_eV": 0.51}]}, "structure": {"cell": {"a": 7.915, "b": 4.233, "c": 10.557}, "sites": [["Pb", "4c", 0.1803, 0.25, 0.0794], ["O", "4c", 0.3858, 0.25, 0.4656], ["H", "4c", 0.3146, 0.25, 0.3911], ["I", "4c", 0.4483, 0.25, 0.8189]], "relaxed_in": "r²SCAN", "starting_structure": "a measured one from the Crystallography Open Database"}, "ground_state": {"method": "r²SCAN", "program": "our DFT code", "energy_above_hull_meV_per_atom": 0, "magnetic_order": "none"}, "notes_on_the_results": {"notes": ["VASP then ran DD-RSH-CAM on five of the defect's structures and on the perfect cell, with the atoms held. Those are the states that were stable in r²SCAN or might become so, and the hybrid hasn't tested any other charge. The valence-band top is the perfect cell's highest level, moved by r²SCAN's step from its k-point to the true top, and the gap of 4.2 eV is DD-RSH-CAM's by our DFT code. These values leave out spin–orbit coupling, which narrows the ground state's gap by 0.61 eV. DD-RSH-CAM's share of exact exchange falls from 100% at short range to 19% at long range, which is the inverse of the crystal's electronic permittivity, and is half way between at 0.4 Å.", "As the Fermi level rises through the gap, the defect's charge goes from +2 to 0, then −2. (+2/0) lies 1.62 eV above the valence-band top and 2.61 eV below the conduction-band bottom. It takes more than one electron at once (negative U), and there the charge +1 lies 1.21 eV higher. (0/−2) lies 3.72 eV above the valence-band top and 0.51 eV below the conduction-band bottom. It takes more than one electron at once (negative U), and there the charge −1 lies 0.16 eV higher.", "Counting from the valence-band top, the study from r²SCAN's energies, in HSE06's gap of 3.7 eV, has (+2/0) at 1.27 eV; (0/−2) at 3.36 eV. That puts (+2/0) 2.41 eV and (0/−2) 0.32 eV below HSE06's conduction-band bottom.", "At a charge of +2, one H atom nearby moves 2.1 Å away from the site, and then has 2 I at 1.84 to 2.02 Å. At a charge of 0, one H atom nearby moves 1.1 Å, into the empty site, and then has 3 Pb at 2.08 to 2.51 Å. At a charge of −2, one H atom nearby moves 1.3 Å, into the empty site, and then has 2 Pb at 1.96 to 2.19 Å.", "At a charge of +2, DD-RSH-CAM leaves a force of 0.9 eV/Å, net of any in the perfect cell, on an atom, so that state might gain up to some tenths of an eV by relaxing.", "At a charge of 0 it has in effect become H on O's site beside a vacancy of H. No barrier to that change was calculated, so a plain vacancy may persist, with other levels. Only the nearest neighbours are listed, so longer bonds may be left out."]}, "run_times": {"this_property": ["Our DFT code, r²SCAN DFPT permittivity and Born charges with their ground state (16 atoms, 36 k-points, further k-points of its own for the field's response): 22 s on 16 vCPUs (AMD EPYC).", "Our DFT code, RPA@r²SCAN dielectric matrix at one q-point with its ground state (16 atoms, 2 k-points, 1,476 empty bands, 150 eV screening cutoff): 55 s on 16 vCPUs (Intel Xeon).", "Our DFT code, DD-RSH-CAM single point (16 atoms, 20 k-points): 90 s on 16 vCPUs (Intel Xeon).", "Our DFT code, DD-RSH-CAM's screened stand-in single point with band energies (16 atoms, 20 k-points, bands at 7 k-points): 2.7 min on 16 vCPUs (Intel Xeon).", "Our DFT code, r²SCAN single point, 2 runs (16 atoms): 9 s (36 k-points) and 16 s (120 k-points) on 4 vCPUs (AMD EPYC).", "Our DFT code, HSE06 single point with band energies (16 atoms, 20 k-points, bands at 7 k-points): 76 s on 16 vCPUs (Intel Xeon).", "Our DFT code, r²SCAN single point with band energies (16 atoms, 72 k-points, bands at 4 k-points): 9 s on 4 vCPUs (AMD EPYC).", "Our DFT code, r²SCAN DFPT Γ-point phonons, permittivity and Born charges with their ground state (16 atoms, 36 k-points, further k-points of its own for the field's response): 45 s on 16 vCPUs (AMD EPYC).", "Our DFT code, r²SCAN DFPT Γ-point phonons with their ground state (16 atoms, 120 k-points): 45 s on 16 vCPUs (AMD EPYC).", "pydefect, finite-size charge corrections, 20 runs: 1 to 5 s each on 4 vCPUs (AMD EPYC), summing to 47 s.", "Its runs, timed or not, include those on the perfect crystal, and the semilocal search for the defect's structures."]}}